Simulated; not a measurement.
{"formula": "HfPt8Cu2", "space_group": "C2/m", "property": "relaxed structure and formation energy", "method": {"name": "r²SCAN", "program": "our DFT code", "known_error": "On alloys and other crystals with few anions or none in our tests, it missed measured formation enthalpies by 0.05 eV per atom and volumes by 1.5% on average. Its competing phases and elements may have used any of our builds. Put on one zero, their energies agreed within 0.13 meV per atom in nine of ten, but about one magnetic run in fifty ended in another state."}, "notes": ["A learned potential took the relaxation's first steps, and DFT finished it. No distortion of lower symmetry was looked for, except any that an order of spins or orbitals brings, so the crystal may be unstable against one.", "The values with spin–orbit coupling rest on a further run, with no atom moved. All the others leave it out. In our tests on six compounds, our DFT code and VASP differed by 0.01 eV per atom on average in the coupling's effect on the formation energy.", "The hull is built from a list of measured and predicted phases of these elements, in the same method. Most of those were relaxed by a learned potential and then loosely by DFT, which in a few left the potential's cell as it was.", "In our tests the cohesive energies of 22 transition metals missed by 0.4 eV per atom on average, and a compound carries its elements' errors in proportion.", "The states at the Fermi level are averaged over about 0.1 eV.", "A label such as Pt1 counts that element's sites, in the structure's order.", "The formation energy is relative to hcp Hf, fcc Pt and fcc Cu.", "Our list of phases has no other structure of this formula, so none was compared."], "values": {"formation_energy_eV_per_atom": -0.458, "energy_above_hull_meV_per_atom": 59, "cohesive_energy_eV_per_atom": 5.88, "band_gap_eV": 0.0, "states_at_fermi_level_per_eV_per_atom": 0.73, "unenhanced_sommerfeld_coefficient_mJ_per_K2_per_mol_of_atoms": 1.71, "density_g_per_cm3": 18.7, "volume_Å3_per_atom": 15.07, "magnetic_order": "none", "formation_energy_with_spin_orbit_eV_per_atom": -0.44, "band_gap_with_spin_orbit_eV": 0.0, "states_at_fermi_level_with_spin_orbit_per_eV_per_atom": 0.68, "dimensions_of_bonding": 3, "is_polar": false, "nearest_neighbours_Å": {"Pt–Cu": 2.69, "Hf–Pt": 2.77}, "neighbours": {"Hf": "12 Pt (4 at 2.77, 4 at 2.79 and 4 at 2.82 Å) [cuboctahedron]", "Pt1": "3 Cu at 2.70 Å, 8 Pt at 2.74 to 2.95 Å and 1 Hf at 2.77 Å [cuboctahedron]", "Pt2": "3 Cu (1 at 2.71 and 2 at 2.83 Å), 8 Pt at 2.71 to 2.80 Å and 1 Hf at 2.77 Å [cuboctahedron]", "Pt3": "3 Cu (1 at 2.69 and 2 at 2.74 Å), 7 Pt at 2.74 to 2.83 Å and 2 Hf at 2.79 Å [cuboctahedron]", "Pt4": "1 Cu at 2.72 Å, 9 Pt at 2.73 to 2.83 Å and 2 Hf at 2.82 Å [cuboctahedron]", "Cu": "10 Pt at 2.69 to 2.83 Å and 2 Cu at 2.79 Å [cuboctahedron]"}, "shortest_distances_of_other_pairs_Å": {"Hf–Cu": 3.88, "Hf–Hf": 3.94}, "lowest_mixture_of_other_formulas": [{"formula": "HfPt6Cu", "space_group": "P4/mmm", "share_of_atoms": 0.727, "formation_energy_eV_per_atom": -0.653, "structure_is_from": "Alexandria"}, {"formula": "Pt3Cu", "space_group": "Cmmm", "share_of_atoms": 0.182, "formation_energy_eV_per_atom": -0.141, "structure_is_from": "Alexandria"}, {"formula": "PtCu", "space_group": "R-3m", "share_of_atoms": 0.091, "formation_energy_eV_per_atom": -0.184, "structure_is_from": "the Materials Project"}], "energy_above_that_mixture_meV_per_atom": 59}, "structure": {"cell": {"a": 14.079, "b": 3.942, "c": 6.232, "beta": 106.59}, "sites": [["Hf", "2a", 0, 0, 0], ["Pt", "4i", 0.0972, 0, 0.4543], ["Pt", "4i", 0.1834, 0, 0.9193], ["Pt", "4i", 0.3612, 0, 0.8098], ["Pt", "4i", 0.4521, 0, 0.2765], ["Cu", "4i", 0.274, 0, 0.3652]], "relaxed_in": "r²SCAN", "before_relaxation": {"source": "a calculated one from the Alexandria database", "space_group": "C2/m", "cell": {"a": 14.202, "b": 3.979, "c": 6.278, "beta": 106.43}, "sites": [["Hf", "2a", 0, 0, 0], ["Pt", "4i", 0.0967, 0, 0.4544], ["Pt", "4i", 0.1833, 0, 0.9179], ["Pt", "4i", 0.362, 0, 0.8115], ["Pt", "4i", 0.4526, 0, 0.2757], ["Cu", "4i", 0.2739, 0, 0.3653]]}}, "notes_on_the_results": {"notes": ["No lower state came from starting with parallel or opposed spins."]}, "run_times": {"relaxation_and_ground_state": ["The learned potential PET-MAD, first guess at the structure, which DFT may not use (11 atoms): 10 s on 4 vCPUs (Intel Xeon).", "Our DFT code, r²SCAN single point, 2 runs (11 atoms): 18 s (200 k-points, light settings) and 28 s (72 k-points, spin-polarised) on 4 vCPUs (Intel Xeon).", "Our DFT code, r²SCAN single point, 10 runs (11 atoms): from 7 s to 18 s (both of those: 200 k-points, spin-polarised, light settings) on 16 vCPUs, summing to 2.1 min.", "Our DFT code, r²SCAN relaxation (11 atoms, 240 k-points, 5 steps): 9 s on 16 vCPUs (AMD EPYC).", "Our DFT code, r²SCAN single point with band energies (11 atoms, 315 k-points, bands at 404 k-points): 36 s on 16 vCPUs (Intel Xeon).", "Our DFT code, r²SCAN single point with density of states (11 atoms, 135 k-points, 1,080-point k-mesh for the density of states): 9 s on 16 vCPUs (AMD EPYC).", "Our DFT code, r²SCAN+SOC single point with density of states (11 atoms, 135 k-points, 1,080-point k-mesh for the density of states): 41 s on 16 vCPUs (AMD EPYC).", "Together these used 63 vCPU-minutes."]}}